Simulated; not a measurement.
{"step": "CH2CHCHCH2O* → CH2CHCCH2O* + H*", "face": "Ru(10-15)", "about": "Part of a network of reactions for the thermal atomic layer deposition of Ru on itself. The slab was cut from the crystal at rev-vdW-DF2's lattice (a = 2.711, c = 4.276 Å), and is 7.2 Å thick, with its lowest 50% of atoms held. It has narrow (0001) terraces, between steps of both close-packed sorts. In rev-vdW-DF2's tests of this slab with Cl, CO and an adatom, a finer k-mesh than the energies' moved an energy of adsorption by up to 0.01 eV (0.6%), a wider cell (where the site was the same) by 0.01 eV (0.6%), and more held layers by 0.13 eV (7.0%), where the percentages are of those energies' mean size.", "method": "Plane-wave PAW DFT in our DFT code. rev-vdW-DF2 made the structures and vibrations, from starts that learned potentials proposed, and r²SCAN+rVV10, optB88-vdW and RPBE are single points on those structures. optB88-vdW is close kin to rev-vdW-DF2, so their agreement shows little, and RPBE has no dispersion, so it binds large fragments too weakly. A star marks what is adsorbed. Each fragment is alone in its cell on a clean face, where a film that grows is crowded and rough. Energies are electronic, with no zero-point energy unless they say so. The slab is Ru80, with its lowest 40 atoms held, in a cell of 1.35 nm² by 25 Å, with a dipole correction. Its k-mesh is 2×2 shifted for structures and 3×3 for energies, which are extrapolated from a Gaussian smearing of 0.2 eV. Each energy had a search for lower electronic states. rev-vdW-DF2's also tested for a magnet, and the other methods have spin only where it found one. Wavenumbers are with the slab held still, so by the reduced mass the stretch of a bond to one of its atoms is too low, by up to about half where that atom is much the lighter. Reactants and products are each at their lowest found, and apart, from runs that aren't among those timed here. Atoms count as bonded within 1.22 times the sum of their covalent radii plus 0.1 Å, and hollows of different stacking aren't told apart.", "search": "The learned potential PET-MAD began 18 scans and 40 guesses with the bonds half made, and refined the lowest, which it also tried at 24 other places. Another learned potential climbed from 32 copies of the lowest tops. DFT tried 2 of the lowest paths, and a lower one may exist. Moves between sites and conformers are taken to be faster than the step. One calculator jumped between all these structures, which is the likely cause of any warning on its trajectory's energy.", "known_errors": ["Against 15 barriers of small molecules on Ru, Rh, Ir and NiAl, derived from measurements (three are those of functionals that match molecular beams, one of them RPBE), the mean absolute error was 0.41 eV (46% of the mean size) in rev-vdW-DF2, 0.50 (55%) in r²SCAN+rVV10, 0.35 (39%) in optB88-vdW and 0.16 (18%) in RPBE. On average rev-vdW-DF2 put the 7 from the gas 0.56 eV (77%) too low, the 5 splittings on the surface 0.29 eV (31%) too low and the 3 recombinations 0.28 eV (22%) too high. In rev-vdW-DF2, 29 differences between them of over 0.2 eV (0.87 on average) were 58% off, and 86% had the right sign. So rev-vdW-DF2 missed our pass mark (0.2 eV and 25%, with differences under 50% off and 85% right in sign). RPBE met it. Trends between faces are barely tested. No measured case had a halogen, a precursor or a large ligand, or was on Mo or a silicide.", "A random 162 steps were searched again on PET-MAD alone, about three times as hard and from another seed. In rev-vdW-DF2 its top was over 0.1 eV lower (about 14% of a typical barrier) in 24, and that much higher in 11. Only 10 of the lower ones were converged saddles that lead to the products, and those were at most 0.5 eV lower.", "As a test of the program alone, VASP made r²SCAN+rVV10 single points on the same structures for 1099 steps of smaller fragments without spin. Its barriers differed from our DFT code's by a mean 0.004 eV (0.6% of their mean size), and by at most 0.03."], "outcome": "The top is a saddle that was converged on DFT's forces, with a negative curvature along its mode. DFT relaxations from its two sides gave the structures before and after it. Those could stop at 0.05 eV/Å, so either may be a shelf and no true minimum.", "top_above_the_reactants_eV": {"rev-vdW-DF2": 0.6, "r²SCAN+rVV10": 0.5, "optB88-vdW": 0.78, "RPBE": 1.23, "range": "0.73 eV, 94% of their mean size (0.28 eV without RPBE)"}, "reaction_energy_eV": {"rev-vdW-DF2": -0.04, "r²SCAN+rVV10": -0.17, "optB88-vdW": 0.09, "RPBE": 0.56, "range": "0.73 eV, 340% of their mean size (0.26 eV without RPBE)", "signs": "differ"}, "rates": {"about": "By transition-state theory, at kT/h over the highest in free energy of the top and the two sides, with no tunnelling, diffusion or count of equivalent paths. Where two fragments meet, a constant is per site, and is to be multiplied by both coverages. The adsorbate's atoms vibrate harmonically on a rigid slab, with imaginary modes and those under 50 cm⁻¹ raised to that, which understates the entropy of what is loosely bound.", "°C": [200, 300, 400], "forward": {"rev-vdW-DF2_zero_point_change_to_the_top_eV": -0.2, "rev-vdW-DF2_prefactor_over_the_top_at_300_°C_per_s": "1.6e+12", "log10_rate_constant_per_s": {"rev-vdW-DF2": [7.9, 8.7, 9.3], "r²SCAN+rVV10": [8.9, 9.6, 10.0], "optB88-vdW": [6.1, 7.2, 8.0], "RPBE": [1.2, 3.2, 4.6], "range": [7.7, 6.4, 5.4], "range_without_RPBE": [2.8, 2.4, 2.0]}}, "backward": {"rev-vdW-DF2_zero_point_change_to_the_top_eV": -0.04, "rev-vdW-DF2_prefactor_over_the_top_at_300_°C_per_s": "7.4e+12", "log10_rate_constant_per_s": {"rev-vdW-DF2": [6.4, 7.6, 8.4], "r²SCAN+rVV10": [6.0, 7.2, 8.1], "optB88-vdW": [5.9, 7.1, 8.0], "RPBE": [6.0, 7.3, 8.1], "range": [0.5, 0.5, 0.4], "range_without_RPBE": [0.5, 0.5, 0.4]}}}, "in_rev-vdW-DF2": {"apart": {"CH2CHCHCH2O*": "C to 1 Ru (×3); O to 1 Ru", "CH2CHCCH2O*": "C to 1 Ru (×2); C to 2 Ru; O to 2 Ru", "H*": "H to 2 Ru"}, "along_the_path": {"before": {"eV_against_the_top_on_the_structures_mesh": -0.23, "parting_C6–H7_Å": 1.14, "bonded": "C to 1 Ru (×2); C to 2 Ru; O to 2 Ru"}, "top": {"eV_against_the_top_on_the_structures_mesh": 0.0, "parting_C6–H7_Å": 1.58, "bonded": "C to 1 Ru (×2); C to 2 Ru; H to 2 Ru; O to 2 Ru"}, "after": {"eV_against_the_top_on_the_structures_mesh": -0.1, "parting_C6–H7_Å": 2.04, "bonded": "C to 1 Ru (×2); C to 2 Ru; H to 3 Ru; O to 2 Ru"}}, "at_the_top": {"bonds_to_the_slab_Å": {"C1–Ru(s)": [2.12], "C4–Ru(s)": [2.29], "C6–Ru(s)": [2.1, 2.2], "H7–Ru(s)": [1.78, 1.94], "O11–Ru(s)": [2.05, 2.15]}, "own_bonds_Å": {"C1–C4": 1.45, "C4–C6": 1.44, "C6–C8": 1.51, "C8–O11": 1.43}, "bader_charge_e": -0.99, "bader_charges_e": {"C1": -0.18, "C4": -0.11, "C6": -0.28, "C8": 0.49, "O11": -0.98}, "work_function_eV": {"clean": 4.87, "with_it": 4.5}, "d_band_centre_of_the_bonded_atoms_when_clean_eV": -1.43, "largest_move_of_a_slab_atom_Å": 0.12, "wavenumbers_cm-1": "576i 125 164 190 301 316 329 383 412 438 461 544 599 624 781 880 928 947 967 1047 1089 1176 1216 1297 1316 1349 1378 1394 2783 2875 2909 2974 2992", "structure_Å": "C1 0.00 0.00 1.43; H2 -1.04 0.23 1.12; H3 0.31 0.62 2.29; C4 0.32 -1.41 1.56; H5 0.83 -1.71 2.48; C6 -0.17 -2.51 0.76; H7 -1.56 -2.07 0.15; C8 -0.41 -3.84 1.43; H9 -1.50 -3.99 1.60; H10 0.09 -3.86 2.42; O11 0.07 -4.96 0.68; Ru(s) 1.34 0.53 -0.12; Ru(s) 1.69 -2.13 -0.13; Ru(s) -0.68 -2.37 -1.37; Ru(s) -3.10 -1.27 -0.72; Ru(s) -0.42 -5.10 -1.41; Ru(s) 1.93 -4.84 -0.17"}}, "run_times": ["a search for a fragment's poses with the learned potential PET-MAD (91 atoms): 586 s on 16 vCPUs (AMD EPYC).", "a search for a step's saddles with the learned potential PET-MAD (91 atoms): 739 s on 16 vCPUs (AMD EPYC).", "rev-vdW-DF2 search for a saddle and its ends in our DFT code, with the learned potential PET-MAD choosing the steps (91 atoms): 1,005 s on 16 vCPUs (Intel Xeon).", "rev-vdW-DF2 relaxation of a slab in our DFT code (80 atoms): 45 s on 16 vCPUs (AMD EPYC).", "rev-vdW-DF2 single point on a slab in our DFT code, with a search for lower electronic states, 3 runs (80 to 91 atoms): 31 to 882 s each on 16 vCPUs (AMD EPYC, Intel Xeon).", "r²SCAN+rVV10 single point on a slab in our DFT code, with a search for lower electronic states, 2 runs (80 to 91 atoms): 170 to 309 s each on 16 vCPUs (AMD EPYC).", "optB88-vdW single point on a slab in our DFT code, with a search for lower electronic states, 2 runs (80 to 91 atoms): 45 to 88 s each on 16 vCPUs (AMD EPYC).", "RPBE single point on a slab in our DFT code, with a search for lower electronic states, 2 runs (80 to 91 atoms): 39 to 226 s each on 16 vCPUs (AMD EPYC, Intel Xeon).", "searches for saddles and their ends with a learned potential, and not DFT (91 atoms): 14 s on one shared H100.", "rev-vdW-DF2 force constants of an adsorbate by finite differences in our DFT code, 2 runs (91 atoms): 772 to 932 s each on 16 vCPUs (AMD EPYC)."]}